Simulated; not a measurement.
{"formula": "Ga0.65In0.35TaO4", "space_group": "P2/c", "property": "random alloy", "of": {"alloy": "Ga1-xInxTaO4", "x": 0.35}, "method": {"name": "r²SCAN on a special quasirandom cell of 120 atoms, at 0 K and without the entropy of mixing; the gap is HSE06's without spin–orbit coupling, self-consistent on one k-point, plus what a dense mesh adds in the end members, and with degenerate band edges averaged", "program": "The DFT code, and icet 4.0 for the arrangement", "known_error": "In our tests on 35 oxides of early transition metals to which it gave over 4 eV, HSE06's gap was always wider than the measured one, mostly an edge of absorption, by 1.0 eV on average; in 15 alloys, mostly of tetrahedral semiconductors, its bowing was 0.2 eV off on average."}, "notes": ["A point with no name holds a band edge of an end member, and in the alloy may lie on a valley's slope.", "In our tests two codes' mixing energies differed by up to 1.3 meV per atom, which here would be 0.03 eV in the interaction parameter.", "The distances are means over each shared site's 6 nearest atoms.", "Our list of phases has no other structure of this formula, so none was compared.", "Coordinates of k are in the reciprocal axes of the conventional cell."], "structure": {"cell": {"a": 4.671, "b": 5.665, "c": 5.041, "beta": 89.69}, "sites": [[{"Ga": 0.65, "In": 0.35}, "2e", 0, 0.1675, 0.25], ["Ta", "2f", 0.5, 0.6772, 0.25], ["O", "4g", 0.233, 0.1164, 0.9135], ["O", "4g", 0.2767, 0.3898, 0.4262]], "relaxed_in": "r²SCAN", "starting_structure": "one between the relaxed GaTaO4 and InTaO4, both begun in the structure of GaTaO4, which is a calculated one from the Materials Cloud three-dimensional crystals database, as copied in the data set Massive Atomic Diversity"}, "values": {"band_gap_eV": 5.24, "band_gap_with_spin_orbit_eV": 5.23, "gap_type": "indirect", "valence_top_at": "near k = (0.33, 0, 0.26)", "conduction_bottom_at": "near k = (0.12, 0.01, −0.45)", "least_direct_gap_eV": 5.53, "gaps_to_the_conduction_edge_at_other_points_eV": {"near k = (0.29, 0.49, 0.35)": 5.42, "zone-boundary point k = (0, 0.5, 0)": 5.59}, "bowing_at_this_x_eV": 0.14, "end_members_gaps_in_this_structure_eV": {"GaTaO4": 5.17, "InTaO4": 5.32}, "mixing_energy_meV_per_atom": 12.5, "interaction_parameter_eV_per_shared_site": 0.33, "formation_energy_eV_per_atom": -2.655, "density_g_per_cm3": 8.23, "volume_Å3_per_atom": 11.12, "volume_above_vegards_law_percent": 0.1, "mean_nearest_neighbour_distances_Å": {"Ga–O": 2.01, "In–O": 2.14}}, "ground_state": {"method": "r²SCAN", "program": "dft", "energy_above_hull_meV_per_atom": 13}, "notes_on_the_results": {"notes": ["The bowing is of the gap from near k = (0.33, 0, 0.26) to near k = (0.12, 0.01, −0.45), which is 5.24 eV in GaTaO4 and 5.32 in InTaO4.", "The structure is the supercell's average, in GaTaO4's symmetry, and the atoms lie up to 0.15 Å from its sites. A learned potential took the relaxation's first steps, and DFT finished it.", "The formation energy is relative to α-Ga, tetragonal In, bcc Ta and O₂ molecules."]}, "run_times": {"this_property": ["r²SCAN single point, 7 runs (12 atoms): from 3 s (48 k-points) to 36 s (300 k-points) on 4 vCPUs, summing to 1.8 min.", "r²SCAN relaxation, 2 runs (12 atoms, 72 k-points, 6 steps): 8 to 10 s each on 4 vCPUs (AMD EPYC).", "r²SCAN relaxation (120 atoms, 2×2×2 k-mesh, 5 steps): 86 s on 16 vCPUs (AMD EPYC).", "r²SCAN single point with band energies, 3 runs: from 8 s (12 atoms, 72 k-points, bands at 149 k-points) to 45 s (120 atoms, 1 k-point, bands at 8 k-points) on 16 vCPUs (AMD EPYC), summing to 62 s.", "r²SCAN single point with band energies, 6 runs (12 atoms): from 7 s (72 k-points, bands at 85 k-points) to 11 s (72 k-points, bands at 99 k-points) on 4 vCPUs, summing to 49 s.", "r²SCAN+SOC single point with band energies (12 atoms, 48 k-points, bands at 16 k-points): 6 s on 16 vCPUs (AMD EPYC).", "r²SCAN+SOC single point with band energies, 2 runs (12 atoms, 10 k-points, bands at 6 k-points): 12 to 13 s each on 4 vCPUs (AMD EPYC).", "The learned potential PET-MAD, first guess at the structure, which DFT may not use (12 atoms): 19 s on 4 vCPUs (AMD EPYC).", "The learned potential PET-MAD, relaxations of the shaken end members, with the choice of their supercell (120 atoms): 58 s on 4 vCPUs (AMD EPYC).", "HSE06 single point with band energies, 4 runs (12 atoms, bands at 6 k-points): from 20 s (10 k-points) to 23 s (36 k-points) on 16 vCPUs (AMD EPYC), summing to 87 s.", "icet and the learned potential PET-MAD, search for a special quasirandom structure, and its relaxation to start DFT from (120 atoms): 68 s on 4 vCPUs (AMD EPYC).", "HSE06 single point with unfolded bands (120 atoms, 1 k-point, bands at 6 k-points): 35 min on 16 vCPUs (AMD EPYC).", "Together these used 11 vCPU-hours.", "Of these, the runs added for a random alloy's supercell (methods run: r²SCAN, a learned potential, HSE06, r²SCAN+SOC) used 11 vCPU-hours.", "A calculation may also rest on runs that weren't added for it.", "Its runs, timed or not, include those on its pure end members."]}}